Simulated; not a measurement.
{"guest": "As", "face": "C49-TiSi₂(021)", "about": "As in place of Si, from the face inwards. That bears on whether it gathers at the face of a growing film of TiSi2, or is buried in it. The face was cut from the crystal with a = 3.54, b = 13.59, c = 3.57 Å, with Si outermost. By rev-vdW-DF2's static energies this ending would take up more Si even at the film's Si-poor limit, so the real face would probably be partly covered.", "method": "Plane-wave PAW DFT in VASP 6.6.1, with its usual datasets at 450 eV. rev-vdW-DF2 made the structures, from the proposals of the learned potential PET-MAD. RPBE, BEEF-vdW and r²SCAN+rVV10 are single points on those, with all lengths scaled to each one's own lattice. The face is an ideal one, in a small cell with no other defect, and energies are electronic unless they say otherwise. The slab is Ti24Si48, 11.8 Å thick with its lowest 24 atoms held, in a cell of 0.81 nm² by 25.3 Å. Its k-mesh is 2×2 shifted for structures and 4×4 shifted for energies, which are extrapolated from a Gaussian smearing of 0.2 eV, and have a dipole correction. The slab's runs have no spin, and each state was tested for a magnet from one start in rev-vdW-DF2. Against rev-vdW-DF2's, lengths are +0.8% in RPBE, -0.1% in BEEF-vdW, -0.4% in r²SCAN+rVV10. The guest is counted from AsH3 less 3/2 H2, in the gas, and the atom that it replaces from solid Si, which needn't be in equilibrium with this compound.", "search": "One Si atom was replaced in each of 4 of its planes, which belong to 2 unlike sublattices. Energies are compared within each. At each site, PET-MAD relaxed 32 starts up to 1.5 Å off the site, and DFT the lowest one or two that stayed within 2.4 Å of it and left the other atoms on theirs. Any structure in which whole planes of the film had slid was set aside, even if lower, since these values are for the unfaulted film. The guest may be lower between the atoms, on top of the face, or where a neighbour has filled the site, none of which is sought here, and nor is any barrier.", "known_errors": ["Our check against measurements, mostly quoted ones, had only lone atoms in pure metals, with no halogen and only two on a lattice site. It added the interstitials' zero-point energies. For the deepest H's energy against the enthalpy of solution in the bulk, in 14 cases (H), rev-vdW-DF2 was off by a mean 0.11 eV (24% of their mean size), and by 21% in the changes between them, which met our mark. The first figure is 42% in RPBE, 52% in BEEF-vdW and 23% in r²SCAN+rVV10. For the face's state against the deepest, beside the enthalpy of segregation, in 15 cases (C, S, Si and H), rev-vdW-DF2 was off by a mean 0.29 eV (23% of their mean size), and by 56% in the changes between them, which missed our mark. The first figure is 25% in RPBE, 25% in BEEF-vdW and 30% in r²SCAN+rVV10. Those on a lattice site were off by 0.70 eV (50%) and 0.75 eV (79%), against measurements that we had marked beforehand as weak.", "In random samples, the differences between a case's states and tops moved by a mean 0.01 eV (1% of their mean size) and at most 0.10 eV, in 174 cases, with two more k-points each way in rev-vdW-DF2. Lone atoms' formation energies then moved by a mean 0.01 eV (1% of their mean size) and at most 0.14 eV, in 171 cases. The Bader charges' grid wasn't tested.", "Our DFT code, a second code with its own datasets, differed on the energies between states and tops by a mean 0.02 eV (1% of their mean size) and at most 0.14 eV, in 122 cases, and in r²SCAN+rVV10 by a mean 0.02 eV (1% of their mean size) and at most 0.15 eV, in 122 cases. It didn't repeat the formation energies.", "On lattice sites, a larger slab moved those differences in rev-vdW-DF2 by a mean 0.11 eV (13% of their mean size) and at most 0.53 eV, in 18 cases, and the formation energies by a mean 0.09 eV (5% of their mean size) and at most 0.59 eV, in 20 cases.", "Between the atoms, a larger slab moved those differences in rev-vdW-DF2 by a mean 0.08 eV (4% of their mean size) and at most 0.37 eV, in 9 cases, and the formation energies by a mean 0.05 eV (4% of their mean size) and at most 0.20 eV, in 9 cases.", "With three times the starts, on the same potential, 1 of 119 states and 1 of 15 tops were new or over 0.05 eV lower."], "sites": [{"site_under_the_outermost_atoms_Å": 0.0, "sublattice": "A", "the_guest_lies": "in the site", "formation_energy_eV": {"rev-vdW-DF2": -1.8, "RPBE": -1.37, "BEEF-vdW": -1.73, "r²SCAN+rVV10": -1.76, "range": "0.43 eV, 26% of their mean size", "signs": "agree"}, "energy_over_that_at_5.4_Å_eV": {"rev-vdW-DF2": -1.24, "RPBE": -1.35, "BEEF-vdW": -1.4, "r²SCAN+rVV10": -1.36, "range": "0.16 eV, 12% of their mean size", "signs": "agree"}, "in_rev-vdW-DF2": {"move_off_the_site_Å": 0.1, "height_over_the_clean_face's_outermost_atoms_Å": 0.09, "nearest_neighbours_Å": {"Si": [2.42], "Ti": [2.71, 2.71, 2.73, 2.73]}, "bader_charge_e": -0.85, "largest_move_of_a_film_atom_Å": 0.03, "it_and_its_neighbours_Å": "As 0.00 0.00 0.09; Si -0.23 0.16 -2.31; Ti -0.38 2.41 -1.08; Ti -2.39 -0.50 -1.08; Ti 2.29 0.58 -1.28; Ti 0.27 -2.35 -1.28"}}, {"site_under_the_outermost_atoms_Å": 0.3, "sublattice": "B", "the_guest_lies": "in the site", "formation_energy_eV": {"rev-vdW-DF2": -1.75, "RPBE": -1.3, "BEEF-vdW": -1.67, "r²SCAN+rVV10": -1.71, "range": "0.45 eV, 28% of their mean size", "signs": "agree"}, "energy_over_that_at_5.1_Å_eV": {"rev-vdW-DF2": -1.21, "RPBE": -1.29, "BEEF-vdW": -1.36, "r²SCAN+rVV10": -1.33, "range": "0.15 eV, 12% of their mean size", "signs": "agree"}, "in_rev-vdW-DF2": {"move_off_the_site_Å": 0.08, "height_over_the_clean_face's_outermost_atoms_Å": -0.19, "nearest_neighbours_Å": {"Si": [2.54, 2.54], "Ti": [2.72, 2.8, 2.8]}, "bader_charge_e": -0.68, "largest_move_of_a_film_atom_Å": 0.06, "it_and_its_neighbours_Å": "As 0.00 0.00 -0.19; Si 1.62 1.04 -1.85; Si -0.40 -1.88 -1.85; Ti 2.11 -1.46 -1.07; Ti -0.54 2.51 -1.29; Ti -2.54 -0.38 -1.29"}}, {"site_under_the_outermost_atoms_Å": 5.1, "sublattice": "B", "the_guest_lies": "in the site", "formation_energy_eV": {"rev-vdW-DF2": -0.54, "RPBE": -0.01, "BEEF-vdW": -0.31, "r²SCAN+rVV10": -0.38, "range": "0.53 eV, 171% of their mean size", "signs": "too near zero to tell"}, "in_rev-vdW-DF2": {"move_off_the_site_Å": 0.02, "height_over_the_clean_face's_outermost_atoms_Å": -5.06, "nearest_neighbours_Å": {"Si": [2.59, 2.59, 2.6, 2.6], "Ti": [2.64, 2.65, 2.66, 2.69]}, "bader_charge_e": -0.81, "largest_move_of_a_film_atom_Å": 0.09, "it_and_its_neighbours_Å": "As 0.00 0.00 -5.06; Si 0.35 1.98 -3.43; Si -1.73 -1.03 -3.43; Si -0.31 -1.98 -6.71; Si 1.74 0.99 -6.71; Ti -2.11 1.46 -4.46; Ti 0.46 -2.46 -4.17; Ti 2.46 0.44 -4.17; Ti -0.75 0.52 -7.60"}}, {"site_under_the_outermost_atoms_Å": 5.4, "sublattice": "A", "the_guest_lies": "in the site", "formation_energy_eV": {"rev-vdW-DF2": -0.57, "RPBE": -0.02, "BEEF-vdW": -0.33, "r²SCAN+rVV10": -0.39, "range": "0.55 eV, 168% of their mean size", "signs": "too near zero to tell"}, "in_rev-vdW-DF2": {"move_off_the_site_Å": 0.06, "height_over_the_clean_face's_outermost_atoms_Å": -5.39, "nearest_neighbours_Å": {"Si": [2.47, 2.59], "Ti": [2.58, 2.58, 2.61, 2.61, 2.76, 2.76]}, "bader_charge_e": -1.02, "largest_move_of_a_film_atom_Å": 0.26, "it_and_its_neighbours_Å": "As 0.00 0.00 -5.39; Si 1.88 -1.30 -6.32; Ti -0.17 2.27 -4.18; Ti -2.19 -0.65 -4.18; Si 0.67 -0.46 -2.93; Ti -0.82 -1.58 -7.30; Ti 1.19 1.32 -7.30; Ti 2.57 0.36 -4.46; Ti 0.57 -2.54 -4.46"}}], "run_times": ["rev-vdW-DF2 single points on a crystal at several volumes in VASP, 2 runs (2 to 6 atoms): 395 to 1,139 s each on 16 vCPUs (AMD EPYC).", "RPBE single points on a crystal at several volumes in VASP, 2 runs (2 to 6 atoms): 23 to 303 s each on 16 vCPUs (AMD EPYC, Intel Xeon).", "BEEF-vdW single points on a crystal at several volumes in VASP, 2 runs (2 to 6 atoms): 395 to 1,017 s each on 16 vCPUs (AMD EPYC).", "r²SCAN+rVV10 single points on a crystal at several volumes in VASP, 2 runs (2 to 6 atoms): 367 to 1,072 s each on 16 vCPUs (AMD EPYC).", "a search with the learned potential PET-MAD, 5 runs (72 atoms): 45 to 104 s each on 16 vCPUs (AMD EPYC).", "rev-vdW-DF2 relaxation of a slab in VASP, with the learned potential PET-MAD choosing the steps, 6 runs (72 atoms): 344 to 910 s each on 16 vCPUs (AMD EPYC, Intel Xeon).", "rev-vdW-DF2 single point on a slab in VASP, with Bader's charges by critic2, 5 runs (72 atoms): 668 to 1,237 s each on 16 vCPUs (AMD EPYC, Intel Xeon).", "RPBE, BEEF-vdW and r²SCAN+rVV10 single points on a slab in VASP, 5 runs (72 atoms): 4,184 to 7,997 s each on 16 vCPUs (AMD EPYC, Intel Xeon).", "rev-vdW-DF2 test for spin in VASP, 5 runs (72 atoms): 853 to 1,091 s each on 16 vCPUs (AMD EPYC, Intel Xeon).", "rev-vdW-DF2 relaxation of a molecule, and its single points in four functionals, in VASP, 2 runs (2 to 4 atoms): 132 to 254 s each on 16 vCPUs (AMD EPYC)."]}